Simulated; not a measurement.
{"formula": "K4Na2Si6O15", "space_group": "C2/c", "property": "point defect", "of": {"defect": "interstitial O"}, "method": {"name": "r²SCAN supercell at one k-point, searched from several starting structures in PBEsol, corrected for its size, and set against HSE06's band edges", "program": "VASP 6.6.1, with our DFT code for the band edges and the permittivity, and pydefect 0.10.1 for the correction"}, "notes": ["Charges from +2 to −2 were calculated, in a supercell of 108 atoms whose images lie 10.5 Å apart. There, at one mean-value k-point, away from Γ, VASP relaxed 18 defect structures with PBEsol, and then, with r²SCAN, the best at each charge that the defect held. A relaxation stops, often at its first step in the second functional, once it is predicted to gain under 4 meV more in the first or 8 meV in the second, and that gain is counted. One that runs out of steps may have up to 50 meV left. The size correction (after Kumagai and Oba) uses a static permittivity of 5.1 to 6.9 by axis.", "Each charge's spin was chosen at a k-point that splits degenerate levels, and in PBEsol unless another came close there, so a higher one may be the true one. Only its likeliest places were calculated, so a lower one may have been missed. Only the nearest neighbours are listed, so longer bonds may be left out.", "The remaining notes are on the crystal's structure and ground state.", "The gap in r²SCAN is typically 20 to 30% too narrow, by our tests."], "caution": "Some of these results are doubtful; see the notes after them.", "values": {"stable_charges": null, "transition_levels": null, "formation_energy_with_fermi_level_at_valence_band_top_eV": null, "formation_energy_with_fermi_level_in_mid_gap_eV": null}, "structure": {"cell": {"a": 19.759, "b": 7.329, "c": 12.685, "beta": 117.91}, "sites": [["K", "8f", 0.0634, 0.1257, 0.1686], ["K", "8f", 0.2479, 0.3167, 0.1634], ["Na", "8f", 0.0813, 0.4121, 0.5904], ["Si", "8f", 0.0665, 0.2463, 0.887], ["Si", "8f", 0.1507, 0.1076, 0.5007], ["Si", "8f", 0.1746, 0.4531, 0.3856], ["O", "4e", 0, 0.7249, 0.25], ["O", "8f", 0.0422, 0.3157, 0.9815], ["O", "8f", 0.0867, 0.0254, 0.8961], ["O", "8f", 0.1321, 0.3089, 0.435], ["O", "8f", 0.1441, 0.1144, 0.6194], ["O", "8f", 0.1457, 0.3434, 0.9021], ["O", "8f", 0.1596, 0.4164, 0.2545], ["O", "8f", 0.234, 0.04, 0.5144]], "relaxed_in": "r²SCAN", "starting_structure": "a measured one from the Crystallography Open Database"}, "ground_state": {"method": "r²SCAN", "program": "our DFT code", "energy_above_hull_meV_per_atom": 4, "magnetic_order": "none"}, "notes_on_the_results": {"notes": ["The band edges are HSE06's, by our DFT code, 6.0 eV apart. Aligned by the mean electrostatic potential, HSE06's valence-band top lies 0.82 eV below r²SCAN's, and its conduction-band bottom 0.27 eV above r²SCAN's, whose gap is 4.90 eV with the supercell's settings. Unless it is said below, a deep level stays put while those edges move, so its depth changes by that edge's shift.", "The defect's levels aren't settled, since at a charge of +2 a run didn't finish or didn't settle.", "The study goes on without counting those runs of the defect, so none of the numbers below is settled. As the Fermi level rises through the gap, the defect's charge goes from +1 to 0, then −1, then −2. (+1/0) lies 1.04 eV above the valence-band top and 4.94 eV below the conduction-band bottom. (0/−1) lies 3.15 eV above the valence-band top and 2.84 eV below the conduction-band bottom. (−1/−2) lies 3.88 eV above the valence-band top and 2.11 eV below the conduction-band bottom.", "At a charge of −2, it has 2 Si at 1.75 Å and 1 K at 2.50 Å. At a charge of −1, with one unpaired electron and 91% of the atoms' spin on two O, it has 1 Si at 1.67 Å, and one O atom has moved 0.9 Å away from it. At a charge of 0, it has 1 O at 1.54 Å and 1 Si at 1.70 Å, and one O atom has moved 0.8 Å away from it. At a charge of +1, with one unpaired electron and 86% of the atoms' spin on two O, it has 1 O at 1.37 Å.", "Formation energy, not settled: 2.17 eV with the Fermi level in mid-gap (1.13 eV at the valence-band top and −2.77 eV at the conduction-band bottom), under the conditions of growth that favour the defect most, with a chemical potential, counted from the element at 0 K, of −1.10 eV for O, in equilibrium with O₂ gas at 1000 K and 1 bar. Under the conditions that favour it least, it costs 3.59 eV more. Where the energy is below zero, the defect would form until it had moved the Fermi level. These energies put the crystal 4 meV per atom above its competing phases of other formulas, which is within the functional's error, so it is taken as level with them, which narrows the chemical potentials' range or fixes them.", "At a charge of −1 the defect can capture a hole from the valence-band top, which frees 3.15 eV. Its luminescence isn't settled, since its levels aren't, so these numbers are only for information. The atoms then move, by 4.7 amu^½ Å in mass-weighted distance, and give 2.24 eV to phonons, so the emission peaks at 0.91 eV. Of that relaxation, 0.38 eV is the correction for the cell's size, mostly for the ions' polarisation beyond it. The motion and its forces are only those within the cell. By the forces that set off that motion, the phonons' mean energy is 33 meV, and so the Huang–Rhys factor is 68. That makes the band 0.64 eV wide at half its height in the cold, and 0.85 eV at 300 K. The two states' parabolas cross 0.09 eV up, which is the classical barrier to capture without light. Any error in HSE06's gap passes into these energies.", "At a charge of +2 and 0 at least one starting structure didn't settle, or rearranged the whole cell, and is left out."], "on_the_method": {"known_error": "This sort of defect wasn't checked systematically, but donors' levels deeper than 0.1 eV were 0.4 eV from measured ones on average, and anion vacancies' 0.6 eV; formation energies were 0.5 eV off for Schottky and Frenkel pairs, nearly all in halides, and a like calculation of neutral oxygen vacancies was 0.8 eV off."}}, "run_times": {"this_property": ["Our DFT code, r²SCAN single point (54 atoms, 16 k-points): 23 s on 4 vCPUs (AMD EPYC).", "Our DFT code, HSE06 single point with band energies (54 atoms, 12 k-points, bands at 2 k-points): 6.3 min on 32 vCPUs (Intel Xeon).", "Our DFT code, r²SCAN single point with band energies (54 atoms, 30 k-points, bands at 4 k-points): 27 s on 4 vCPUs (Intel Xeon 6975P-C).", "Our DFT code, r²SCAN DFPT Γ-point phonons, permittivity and Born charges with their ground state (54 atoms, 16 k-points, further k-points of its own for the field's response): 2.1 min on 16 vCPUs (AMD EPYC).", "pydefect, finite-size charge corrections, 15 runs: 2 to 4 s each on 4 vCPUs (AMD EPYC), summing to 42 s.", "Its runs, timed or not, include those on the perfect crystal, and any on an element, but not those behind its hull of competing phases."]}}